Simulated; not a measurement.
{"formula": "BaVS3", "space_group": "Cc", "property": "Bader charges", "method": {"name": "r²SCAN, with Bader's analysis of the density", "program": "our DFT code", "known_error": "In our tests on over 100 crystals, our DFT code's and VASP's mean charges of an element differed by 0.01 e in the median, and by about 0.3 e at most, in perchlorates, where our DFT code's match a calculation with all the electrons."}, "notes": ["Sites are numbered by element in the order of the structure's list, and are given only where an element's atoms differ by 0.05 e or more.", "A Bader charge is not an oxidation state: in a salt it's usually smaller, and in an alloy it also counts how the atoms share the space.", "Our own script averages the atoms' charges, and gives any maximum of the density on a bond between two like atoms of a non-metal or metalloid to those atoms.", "The remaining notes are on the crystal's structure and ground state.", "r²SCAN can choose the wrong magnetic order, or give one to a crystal that really has none."], "caution": "The crystal's structure or ground state is in some doubt; see the notes after the results.", "values": {"mean_charges_e": {"Ba": 1.55, "V": 1.57, "S": -1.04}, "charges_of_unlike_sites_e": {"S1": -0.99, "S2": -1.06, "S3": -1.05}, "mean_basin_volumes_Å3": {"Ba": 26.6, "V": 9.3, "S": 27.6}}, "structure": {"cell": {"a": 6.882, "b": 11.82, "c": 5.922, "beta": 99.84}, "sites": [["Ba", "4a", 0, 0.1703, 0], ["V", "4a", 0.0161, 0.457, 0.6855], ["S", "4a", 0.017, 0.2975, 0.5146], ["S", "4a", 0.2461, 0.4381, 0.0302], ["S", "4a", 0.2834, 0.0593, 0.4337]], "relaxed_in": "r²SCAN", "starting_structure": "a calculated one from the Open Quantum Materials Database"}, "ground_state": {"method": "r²SCAN", "program": "our DFT code", "energy_above_hull_meV_per_atom": 6, "magnetic_order": "ferromagnetic", "kind_of_order_is_decided_in_this_method": false}, "notes_on_the_results": {"notes": ["The remaining notes are on the crystal's structure and ground state.", "The magnetic order is undecided, since the lowest states are too close to rank with confidence.", "The gap depends on the order: in r²SCAN and on the same k-points, another state, with opposed spins and no net moment, has a gap that is 0.11 eV wider.", "Without a U, the gap in r²SCAN of a compound with moments on an open d shell can be several times too narrow."]}, "run_times": {"this_property": ["Our DFT code, r²SCAN single point with Bader charges (10 atoms, 192 k-points, spin-polarised): 36 s on 16 vCPUs (AMD EPYC)."]}}